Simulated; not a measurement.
{"formula": "Mg2NiZn3", "space_group": "R-3m", "property": "relaxed structure and formation energy", "method": {"name": "r²SCAN", "program": "dft", "known_error": "On alloys and other crystals with few anions or none in our tests, it missed measured formation enthalpies by 0.05 eV per atom and volumes by 1.5% on average. Its competing phases and elements may have used any of our builds. Put on one zero, their energies agreed within 0.13 meV per atom in nine of ten, but about one magnetic run in fifty ended in another state."}, "notes": ["A learned potential took the relaxation's first steps, and DFT finished it. No distortion of lower symmetry was looked for, except any that an order of spins or orbitals brings, so the crystal may be unstable against one.", "The hull is built from a list of measured and predicted phases of these elements, in the same method. Most of those were relaxed by a learned potential and then loosely by DFT, which in a few left the potential's cell as it was.", "In our tests the cohesive energies of 22 transition metals missed by 0.4 eV per atom on average, and a compound carries its elements' errors in proportion.", "The states at the Fermi level are averaged over about 0.1 eV.", "The formation energy is relative to hcp Mg, ferromagnetic fcc Ni and hcp Zn.", "Our list of phases has no other structure of this formula, so none was compared."], "structure": {"cell": {"a": 5.029, "c": 12.268}, "sites": [["Mg", "6c", 0, 0, 0.3714], ["Ni", "3a", 0, 0, 0], ["Zn", "9d", 0.5, 0, 0.5]], "relaxed_in": "r²SCAN", "before_relaxation": {"source": "a calculated one from the Alexandria database", "space_group": "R-3m", "cell": {"a": 5.101, "c": 12.397}, "sites": [["Mg", "6c", 0, 0, 0.3712], ["Ni", "3a", 0, 0, 0], ["Zn", "9d", 0.5, 0, 0.5]]}}, "values": {"formation_energy_eV_per_atom": -0.25, "energy_above_hull_meV_per_atom": 0, "cohesive_energy_eV_per_atom": 2.33, "band_gap_eV": 0.0, "states_at_fermi_level_per_eV_per_atom": 0.29, "unenhanced_sommerfeld_coefficient_mJ_per_K2_per_mol_of_atoms": 0.69, "density_g_per_cm3": 5.62, "volume_Å3_per_atom": 14.93, "magnetic_order": "none", "dimensions_of_bonding": 3, "is_polar": false, "nearest_neighbours_Å": {"Ni–Zn": 2.51, "Mg–Zn": 2.9}, "neighbours": {"Mg": "9 Zn (3 at 2.90 and 6 at 2.97 Å), 3 Ni at 2.94 Å and 4 Mg (3 at 3.05 and 1 at 3.16 Å)", "Ni": "6 Zn at 2.51 Å and 6 Mg at 2.94 Å [icosahedron]", "Zn": "2 Ni at 2.51 Å, 4 Zn at 2.51 Å and 6 Mg (2 at 2.90 and 4 at 2.97 Å) [icosahedron]"}, "lowest_mixture_of_other_formulas": [{"formula": "MgZn2", "space_group": "P6_3/mmc", "share_of_atoms": 0.5, "formation_energy_eV_per_atom": -0.165, "structure_is_from": "the Materials Project"}, {"formula": "MgNiZn", "space_group": "Imma", "share_of_atoms": 0.5, "formation_energy_eV_per_atom": -0.257, "structure_is_by_analogy": true}], "energy_above_that_mixture_meV_per_atom": -39}, "notes_on_the_results": {"notes": ["The relaxed crystal is itself among the listed phases, one from Alexandria.", "No lower state came from starting with parallel or opposed spins.", "Its electrons could fill whole bands, but these overlap the next by at least 1.21 eV."]}, "run_times": {"relaxation_and_ground_state": ["The learned potential PET-OMat, first guess at the structure, which DFT may not use (6 atoms): 10 s on 4 vCPUs (Intel Xeon).", "r²SCAN single point, 10 runs: from 6 s (6 atoms, 7×7×7 k-mesh, light settings) to 15 s (12 atoms, 242 k-points, spin-polarised, light settings) on 4 vCPUs (AMD EPYC), summing to 95 s.", "r²SCAN single point, 2 runs (12 atoms, spin-polarised, light settings): 8 s (216 k-points) and 9 s (256 k-points) on 16 vCPUs (AMD EPYC).", "r²SCAN relaxation (6 atoms, 432 k-points, 5 steps): 14 s on 4 vCPUs (AMD EPYC).", "r²SCAN single point with band energies (6 atoms, 8×8×8 k-mesh, bands at 247 k-points): 11 s on 4 vCPUs (AMD EPYC).", "Together these used 13 vCPU-minutes."]}}